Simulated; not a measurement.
{"step": "Cu(dmap)2* → Cu(CH3N(CH3)CH2C(CH3)O)(dmap)* + H*", "covered_by": "Al*, 29 in the cell, or 15.9 a nm²", "abbreviations": {"dmap": "1-dimethylamino-2-propoxide, C5H12NO"}, "face": "θ-CuAl₂(001)", "about": "Part of a network of reactions for the thermal atomic layer deposition of CuAl2 on itself. The slab was cut from the crystal at rev-vdW-DF2's lattice (a = 6.044, c = 4.870 Å), and is 7.1 Å thick, with its lowest 55% of atoms held and Al outermost. In rev-vdW-DF2 it had the lowest surface energy of 29 endings of 9 low-index faces that aren't polar, each in its smallest cell, at chemical potentials midway between those of the film's equilibria with its two neighbouring solids. In rev-vdW-DF2's tests of this slab with Cl, CO and an adatom, a finer k-mesh than the energies' moved an energy of adsorption by up to 0.07 eV (5.8%), a wider cell (where the site was the same) by 0.02 eV (1.8%), and more held layers by 0.10 eV (8.0%), where the percentages are of those energies' mean size. The film is taken to be this form of the crystal, though it may grow in another, or be amorphous.", "method": "Plane-wave PAW DFT in our DFT code. rev-vdW-DF2 made the structures and vibrations, from starts that learned potentials proposed, and r²SCAN+rVV10, optB88-vdW and RPBE are single points on those structures. optB88-vdW is close kin to rev-vdW-DF2, so their agreement shows little. RPBE has no dispersion, so it binds large fragments too weakly, to the slab and to each other. A star marks what is adsorbed. Energies are electronic, with no zero-point energy unless they say so. PET-MAD ran with D3 dispersion. The slab is Al80Cu30, with its lowest 60 atoms held, in a cell of 1.83 nm² by 30 Å, with a dipole correction. Its k-mesh is 2×2 shifted for structures and 3×3 for energies, which are extrapolated from a Gaussian smearing of 0.2 eV. Each energy had a search for lower electronic states. rev-vdW-DF2's also tested for a magnet, and the other methods have spin only where it found one. In a bond or a structure the slab's atoms are marked (s) and the layer's (l), and z is from the slab's highest atom under the layer alone. Atoms count as bonded within 1.22 times the sum of their covalent radii plus 0.1 Å, and hollows of different stacking aren't told apart. Wavenumbers are with the slab held still, so by the reduced mass the stretch of a bond to one of its atoms is too low, by up to about half where that atom is much the lighter. The layer is held still too, so the stretch of a heavy atom's bond to one of its light atoms can be several times too low. The layer serves as the surface. Its atoms stay near their places in the lowest arrangement found in which all touch the slab, and none of the slab's moves by over about 1.8 Å. Each energy is taken against that layer alone. Whatever the equation names is added to the whole layer. Whether such a layer would form, or last at a process's temperature, isn't tested here. Each reactant and product is at its lowest found, in a cell of its own with the whole layer.", "the_layer_alone_in_rev-vdW-DF2": {"copies_by_their_bonds": {"Al to 4 Al and 1 Cu": 9, "Al to 2 Al": 7, "Al to 1 Al": 7, "no bond to the slab": 3, "Al to 3 Al": 2, "Al to 3 Al and 1 Cu": 1}, "contacts_of_bonding_length_between_copies": {"Al–Al": 73}}, "search": "The learned potential PET-MAD began 18 scans and 40 guesses with the bonds half made, and refined the lowest. DFT tried 2 of its lowest paths, and a lower one may exist. Moves between sites are taken to be faster than the step.", "known_errors": ["Against 15 barriers of small molecules on Ru, Rh, Ir and NiAl, derived from measurements (three are those of functionals that match molecular beams, one of them RPBE), the mean absolute error was 0.41 eV (46% of the mean size) in rev-vdW-DF2, 0.50 (55%) in r²SCAN+rVV10, 0.35 (39%) in optB88-vdW and 0.16 (18%) in RPBE. On average rev-vdW-DF2 put the 7 from the gas 0.56 eV (77%) too low, the 5 splittings on the surface 0.29 eV (31%) too low and the 3 recombinations 0.28 eV (22%) too high. In rev-vdW-DF2, 29 differences between them of over 0.2 eV (0.87 on average) were 58% off, and 86% had the right sign. So rev-vdW-DF2 missed our pass mark (0.2 eV and 25%, with differences under 50% off and 85% right in sign). RPBE met it. Trends between faces are barely tested. No measured case had a halogen, a precursor or a large ligand, or was on Mo or a silicide.", "In all 26 whole reactions that were checked against tabulated enthalpies (of metal halides, carbonyls and RuO₄), all four methods put the way from the gaseous precursor to the film too far uphill, by a mean 1.6 to 1.9 eV a molecule (47% to 57% of the mean size). Their spread doesn't show this error, and how it's shared among the steps is unknown.", "That check is of clean faces. Among spectators only two values were checked, water's binding among O on Ru and CO's barrier to burning among O on Rh (with 0.44 of a layer, against the measured 0.5), and the mean absolute error was 0.18 eV (20% of the mean size) in rev-vdW-DF2, 0.33 (37%) in r²SCAN+rVV10, 0.18 (21%) in optB88-vdW and 0.27 (30%) in RPBE. These are too few for a pass.", "A lower arrangement may exist. A fragment that is no step's reactant has seldom had such a start.", "Of 161 random states and tops on covered faces, a search twice as long from another seed found one lower by over 0.1 eV for 29 (18%), by 1.12 eV at most, and only a higher one for 25. It found one for 1 of the 2 that had none.", "In 14 random cases with no spin in the narrower cells, VASP's r²SCAN+rVV10 gave the saddles' heights over their two ends within 0.008 eV of this program's on average (1.0% of their mean size), and 0.04 eV at worst."], "outcome": "The top is a saddle that was converged on DFT's forces, with a negative curvature along its mode. DFT relaxations from its two sides gave the structures before and after it. Those could stop at 0.05 eV/Å, so either may be a shelf and no true minimum.", "top_above_the_reactants_eV": {"covered": {"rev-vdW-DF2": 1.49, "r²SCAN+rVV10": 1.64, "optB88-vdW": 1.5, "RPBE": 1.53, "range": "0.15 eV, 10% of their mean size (0.15 eV without RPBE)"}, "clean": {"rev-vdW-DF2": 1.51, "r²SCAN+rVV10": 1.81, "optB88-vdW": 1.43, "RPBE": 1.34}}, "top_above_the_free_molecule_eV": {"covered": {"rev-vdW-DF2": -2.83, "r²SCAN+rVV10": -2.79, "optB88-vdW": -3.1, "RPBE": -1.09, "range": "2.01 eV, 82% of their mean size (0.31 eV without RPBE)", "signs": "agree"}, "clean": {"rev-vdW-DF2": -3.34, "r²SCAN+rVV10": -3.24, "optB88-vdW": -3.59, "RPBE": -1.3}}, "rise_of_the_top_from_the_clean_face_eV": {"rev-vdW-DF2": 0.51, "r²SCAN+rVV10": 0.45, "optB88-vdW": 0.48, "RPBE": 0.21, "range": "0.30 eV, 73% of their mean size (0.06 eV without RPBE)", "signs": "agree"}, "rates": {"about": "By transition-state theory, at kT/h over the highest in free energy of the top and the two sides, with no tunnelling, diffusion or count of equivalent paths. Where two fragments meet, a constant is per site, and is to be multiplied by both coverages. The adsorbate's atoms vibrate harmonically on a rigid slab, with imaginary modes and those under 50 cm⁻¹ raised to that, which understates the entropy of what is loosely bound. They leave out the layer's own vibrations and the entropy of its arrangements. The products apart have no energy here, so no rise to them is counted.", "°C": [200, 300, 400], "forward": {"rev-vdW-DF2_zero_point_change_to_the_top_eV": -0.2, "rev-vdW-DF2_prefactor_over_the_top_at_300_°C_per_s": "5.3e+12", "log10_rate_constant_per_s": {"rev-vdW-DF2": [-1.1, 1.4, 3.1], "r²SCAN+rVV10": [-2.7, 0.0, 2.0], "optB88-vdW": [-1.2, 1.3, 3.1], "RPBE": [-1.6, 1.0, 2.8], "range": [1.6, 1.4, 1.1], "range_without_RPBE": [1.6, 1.4, 1.1]}}, "from_the_gas": {"about": "Of an ideal gas that is trapped at every collision, and then either leaves or takes this step, on 15 sites a nm².", "collisions_per_site_and_s_at_10_Pa": [4900.0, 4500.0, 4100.0], "log10_chance_per_collision": {"rev-vdW-DF2": [0.0, 0.0, 0.0], "r²SCAN+rVV10": [0.0, 0.0, 0.0], "optB88-vdW": [0.0, 0.0, 0.0], "RPBE": [0.0, 0.0, 0.0], "range": [0.0, 0.0, 0.0], "range_without_RPBE": [0.0, 0.0, 0.0]}}}, "in_rev-vdW-DF2": {"apart": {"Cu(dmap)2*": "Cu to 4 Al; O to 1 Al (×2)"}, "along_the_path": {"before": {"eV_against_the_top_on_the_structures_mesh": -1.5, "parting_C6–H7_Å": 1.11, "bonded": "Cu to 4 Al; O to 1 Al (×2)"}, "top": {"eV_against_the_top_on_the_structures_mesh": 0.0, "parting_C6–H7_Å": 2.17, "bonded": "Cu to 4 Al; H to 1 Al; O to 1 Al (×2)"}, "after": {"eV_against_the_top_on_the_structures_mesh": -0.12, "parting_C6–H7_Å": 3.24, "bonded": "Cu to 4 Al; H to 1 Al; O to 1 Al (×2)"}}, "at_the_top": {"bonds_to_the_slab_Å": {"Cu1–Al(l)": [2.38, 2.46, 2.6, 2.61], "H7–Al(l)": [1.67], "O8–Al(l)": [1.86], "O27–Al(l)": [1.79]}, "own_bonds_Å": {"C2–C6": 1.5, "C6–O8": 1.27, "C6–C9": 1.51, "Cu1–N12": 2.13, "C9–N12": 1.48, "N12–C13": 1.48, "N12–C17": 1.48, "C21–C25": 1.52, "Cu1–O27": 2.14, "C25–O27": 1.43, "C25–C28": 1.53, "C28–N31": 1.47, "N31–C32": 1.46, "N31–C36": 1.45}, "bader_charge_e": -2.4, "bader_charges_e": {"Cu1": -0.58, "C2": 0.02, "C6": 0.79, "O8": -1.32, "C9": 0.3, "N12": -0.93, "C13": 0.28, "C17": 0.3, "C21": 0.01, "C25": 0.52, "O27": -1.32, "C28": 0.33, "N31": -0.95, "C32": 0.34, "C36": 0.34}, "work_function_eV": {"the_layer_alone": 4.29, "with_it": 3.23}, "wavenumbers_cm-1": "181i 42 48 54 62 68 77 84 89 108 116 122 128 140 158 167 178 182 200 209 225 243 259 264 266 267 288 313 353 354 386 417 419 431 455 471 495 514 554 583 659 805 824 851 859 889 904 921 941 986 1004 1006 1022 1029 1052 1073 1082 1082 1107 1116 1135 1149 1179 1184 1220 1247 1266 1270 1287 1314 1317 1337 1344 1353 1386 1386 1390 1395 1404 1406 1416 1419 1423 1425 1426 1430 1431 1437 1439 1442 1443 1448 1455 1462 2804 2811 2825 2867 2868 2881 2886 2906 2912 2924 2947 2954 2957 2989 2993 2996 2997 2998 3000 3003 3039 3041 3043", "structure_Å": "Cu1 0.00 0.00 4.15; C2 1.71 3.98 6.52; H3 1.02 4.48 7.22; H4 2.13 4.72 5.83; H5 2.54 3.56 7.11; C6 1.04 2.88 5.76; H7 -0.33 4.31 4.87; O8 1.53 2.55 4.63; C9 0.24 1.89 6.57; H10 -0.26 2.41 7.41; H11 1.03 1.24 7.01; N12 -0.73 1.00 5.88; C13 -1.95 1.76 5.55; H14 -1.71 2.58 4.86; H15 -2.67 1.09 5.06; H16 -2.41 2.19 6.46; C17 -1.10 -0.09 6.81; H18 -1.84 -0.73 6.33; H19 -0.21 -0.69 7.06; H20 -1.53 0.33 7.75; C21 2.78 -2.70 5.49; H22 3.50 -2.87 4.67; H23 3.15 -3.23 6.39; H24 1.82 -3.15 5.19; C25 2.61 -1.21 5.77; H26 1.93 -1.09 6.63; O27 2.01 -0.54 4.66; C28 3.94 -0.53 6.09; H29 4.56 -1.20 6.74; H30 4.48 -0.42 5.14; N31 3.77 0.78 6.71; C32 4.82 1.71 6.29; H33 5.84 1.36 6.56; H34 4.78 1.85 5.20; H35 4.67 2.69 6.76; C36 3.70 0.68 8.16; H37 4.65 0.31 8.61; H38 2.90 -0.01 8.45; H39 3.48 1.67 8.60; Al(l) -0.84 -2.00 2.99; Al(l) 2.20 -0.59 2.88; Al(l) -0.99 0.51 2.05; Al(l) 0.91 2.11 2.94; Al(l) -0.38 4.78 3.26"}}, "notes": ["Cu(dmap)2* is bound differently on the clean face (Cu to 4 Al and 1 Cu; O to 1 Al; N to 1 Al; O to 2 Al), so the two faces' values are of unlike states."], "doubts": ["Some of these results are doubtful; see the notes after them."], "notes_on_the_results": {"doubts": ["In rev-vdW-DF2 1 of 4 starts of Cu(dmap)2* didn't stay as they were. The lowest of those moved an atom of the surface by 1.7 Å, 0.04 eV above the given state.", "Cu(dmap)2* on the clean face is 0.27 eV higher in rev-vdW-DF2 in the lowest pose found with no bond past the usual limit."]}, "run_times": ["a search for a fragment's layers with the learned potential PET-MAD (140 atoms): 4,751 s on 16 vCPUs (AMD EPYC).", "anneals by molecular dynamics, and relaxations with a learned potential, and not DFT (139 atoms): 157 s on one shared H100.", "relaxations with a learned potential, and not DFT (139 atoms): 3 s on one shared H100.", "rev-vdW-DF2 relaxation of a slab in our DFT code, 5 runs (139 atoms): 76 to 296 s each on 16 vCPUs (AMD EPYC, Intel Xeon).", "rev-vdW-DF2 single point on a slab in our DFT code, with a search for lower electronic states, 2 runs (139 atoms): 48 to 547 s each on 16 vCPUs (AMD EPYC, Intel Xeon).", "a search for a fragment's poses with the learned potential PET-MAD (178 atoms): 3,644 s on 16 vCPUs (AMD EPYC).", "a search for a step's saddles with the learned potential PET-MAD (178 atoms): 3,077 s on 16 vCPUs (Intel Xeon).", "rev-vdW-DF2 search for a saddle and its ends in our DFT code, with the learned potential PET-MAD choosing the steps (178 atoms): 1,293 s on 16 vCPUs (AMD EPYC).", "a run of our DFT code that needed more memory, 2 runs (139 to 178 atoms): 342 to 433 s each on 16 vCPUs (AMD EPYC, Intel Xeon).", "rev-vdW-DF2 single point on a slab in our DFT code, with a search for lower electronic states, 2 runs (139 to 178 atoms): 211 to 293 s each on 32 vCPUs (AMD EPYC, Intel Xeon).", "r²SCAN+rVV10 single point on a slab in our DFT code, with a search for lower electronic states, 2 runs (139 to 178 atoms): 276 to 388 s each on 16 vCPUs (AMD EPYC, Intel Xeon).", "optB88-vdW single point on a slab in our DFT code, with a search for lower electronic states, 2 runs (139 to 178 atoms): 80 to 106 s each on 16 vCPUs (AMD EPYC).", "RPBE single point on a slab in our DFT code, with a search for lower electronic states, 2 runs (139 to 178 atoms): 186 to 192 s each on 16 vCPUs (Intel Xeon).", "rev-vdW-DF2 force constants of an adsorbate by finite differences in our DFT code, 7 runs (178 atoms): 1,268 to 3,191 s each on 16 vCPUs (AMD EPYC, Intel Xeon)."]}